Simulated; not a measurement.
{"formula": "Ba4Pd3Pt", "space_group": "Pmm2", "property": "Bader charges", "method": {"name": "r²SCAN, with Bader's analysis of the density", "program": "our DFT code", "known_error": "In our tests on over 100 crystals, our DFT code's and VASP's mean charges of an element differed by 0.01 e in the median, and by about 0.3 e at most, in perchlorates, where our DFT code's match a calculation with all the electrons."}, "notes": ["Sites are numbered by element in the order of the structure's list, and are given only where an element's atoms differ by 0.05 e or more.", "A Bader charge is not an oxidation state: in a salt it's usually smaller, and in an alloy it also counts how the atoms share the space.", "Our own script averages the atoms' charges, and gives any maximum of the density on a bond between two like atoms of a non-metal or metalloid to those atoms.", "Electrons between the atoms, as in an electride, count as an atom's unless the density has a maximum there.", "The values leave out spin–orbit coupling."], "values": {"mean_charges_e": {"Ba": 1.17, "Pd": -1.1, "Pt": -1.37}, "charges_of_unlike_sites_e": {"Pd1": -1.12, "Pd2": -1.13, "Pd3": -1.06}, "mean_basin_volumes_Å3": {"Ba": 28.7, "Pd": 31.4, "Pt": 33.4}}, "structure": {"cell": {"a": 4.412, "b": 4.682, "c": 11.74}, "sites": [["Ba", "1a", 0, 0, 0], ["Ba", "1b", 0, 0.5, 0.2723], ["Ba", "1c", 0.5, 0, 0.5009], ["Ba", "1d", 0.5, 0.5, 0.7811], ["Pd", "1a", 0, 0, 0.7077], ["Pd", "1b", 0, 0.5, 0.5716], ["Pd", "1c", 0.5, 0, 0.2082], ["Pt", "1d", 0.5, 0.5, 0.0647]], "relaxed_in": "r²SCAN", "starting_structure": "a calculated one from the Alexandria database"}, "ground_state": {"method": "r²SCAN", "program": "our DFT code", "energy_above_hull_meV_per_atom": 14, "magnetic_order": "none"}, "run_times": {"this_property": ["Our DFT code, r²SCAN single point with Bader charges (8 atoms, 336 k-points): 38 s on 4 vCPUs (AMD EPYC)."]}}